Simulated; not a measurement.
{"formula": "PbCH5SBr3", "space_group": "Pm", "property": "refractive index and optical absorption", "method": {"name": "r²SCAN with spin–orbit coupling, by independent particles, with the shift that would give HSE06's gap without the coupling, and without excitons, local fields or phonons", "program": "dft", "known_error": "In our tests it missed 15 measured gaps of compounds of Tl, Pb or Bi by 0.4 eV on average, mostly too low, and eight refractive indices were 4% too high."}, "notes": ["Each transition is smeared by 0.1 eV, which limits how well an onset is placed.", "Local fields, which are strong in a molecule or a molecular ion, would lower the index most along its bonds, and can halve the birefringence.", "If this is a halide perovskite, its gap with the coupling is far too narrow: in our tests by 0.5 eV with germanium, and in static cubic cells by 1.1 to 2.1 with tin and 1.5 with lead.", "The remaining notes are on the crystal's structure and ground state.", "Without spin–orbit coupling, the gap in r²SCAN of a halide of Tl or Pb is typically about 10% too narrow.", "With spin–orbit coupling a gap in r²SCAN is usually too narrow, so it needn't be nearer the real one than the gap without."], "caution": "Some of these results are doubtful; see the notes after them.", "structure": {"cell": {"a": 6.012, "b": 6.004, "c": 6.063, "beta": 94.56}, "sites": [["Pb", "1a", 0, 0, 0], ["C", "1b", 0.4207, 0.5, 0.5897], ["H", "1b", 0.5227, 0.5, 0.7458], ["H", "2c", 0.3172, 0.3515, 0.5717], ["H", "2c", 0.7375, 0.3321, 0.4278], ["S", "1b", 0.5941, 0.5, 0.359], ["Br", "1a", 0.4841, 0, 0.023], ["Br", "1a", 0.9628, 0, 0.5051], ["Br", "1b", 0.9922, 0.5, 0.003]], "relaxed_in": "r²SCAN", "starting_structure": "a calculated one from the Alexandria database"}, "values": {"refractive_index_at_long_wavelengths": 2.17, "electronic_permittivity": 4.72, "refractive_index_at_589_nm": 2.42, "refractive_index_at_589_nm_by_polarisation": {"at 21° from c": 2.31, "along b": 2.48, "at 16° from a": 2.48}, "birefringence_at_long_wavelengths": 0.128, "birefringence_at_589_nm": 0.176, "abbe_number": null, "onset_of_direct_absorption_at_1_per_μm_eV": 1.47, "onset_above_band_gap_eV": 0.19, "onset_of_direct_absorption_at_10_per_μm_eV": 2.6, "direct_absorption_at_589_nm_per_μm": 4.5, "efficiency_of_an_ideal_solar_cell_0.5_μm_thick_by_direct_absorption_percent": 27.6}, "ground_state": {"method": "r²SCAN", "program": "dft", "energy_above_hull_meV_per_atom": 4, "magnetic_order": "none"}, "notes_on_the_results": {"notes": ["Every transition is moved up by 0.27 eV, which without the coupling would make the least direct gap 2.46 eV, as in HSE06. The coupling narrows r²SCAN's least direct gap by 1.17 eV, to 1.02 eV, which the shift makes 1.29 eV. It narrows r²SCAN's band gap by 1.18 eV, and the same change turns the 2.46 eV in HSE06 into 1.27 eV.", "The absorption at 589 nm is rough: near that height above the edge, a sum on this k-mesh without the coupling is up to 20% off the converged absorption. The absorption that is given below without the coupling is the converged one.", "The polarisations' onsets lie close together: their spread, from where one reaches 1 per μm to where all do, is 0.05 eV.", "Up to 8 eV, the mean ε₂, smoothed by 0.1 eV, has peaks of 4.8 at 4.1 eV and 3.6 at 6.1 eV.", "Light of 589 nm lies above the direct gap, so the index there is the real part of a complex one, which we haven't tested and which can change fast with the wavelength. The mean index rises by 0.1604 from 656 to 486 nm, for an Abbe number of 8.9, which doesn't count, since the crystal absorbs at or near those wavelengths.", "Sunlight (AM1.5G) offers 36.5 mA/cm² above the band gap of 1.27 eV, of which a film 500 nm thick on a mirror, with no reflection at its front, absorbs 30.8. With only the radiative loss of a perfect absorber with that gap, a film's efficiency would be 27.6%.", "Without the coupling, by the same functional and shift, absorption would reach 1 per μm at 2.58 eV, which is 0.12 eV above its band gap of 2.46 eV; the spread between polarisations would be 0.15 eV; the index at 589 nm would be 2.24; a film's efficiency would be 11.1%."]}, "run_times": {"this_property": ["r²SCAN single point, 2 runs (11 atoms): 12 s (48 k-points) and 20 s (168 k-points) on 4 vCPUs (Intel Xeon).", "HSE06 single point with band energies (11 atoms, 54 k-points, bands at 3 k-points): 14 s on 16 vCPUs (Intel Xeon).", "r²SCAN+SOC single point with band energies (11 atoms, 48 k-points, with a search for the band edges over many further k-points): 20 s on 16 vCPUs (Intel Xeon).", "r²SCAN+SOC single point with independent-particle optics (11 atoms, 90 k-points, 2,430-point k-mesh for the optics, 136 bands): 7.1 min on 16 vCPUs (Intel Xeon).", "r²SCAN single point with independent-particle optics (11 atoms, 90 k-points, 2,430-point k-mesh for the optics, 68 bands): 74 s on 16 vCPUs (Intel Xeon).", "r²SCAN single point with independent-particle optics (11 atoms, 90 k-points, 68 bands, k·p interpolation between the k-points): 61 s on 4 vCPUs (Intel Xeon).", "Together these used 2.5 vCPU-hours."]}}